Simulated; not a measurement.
{"series": "dissociative adsorption, as the crystal changes (reaction: AsCl₃(g) → AsCl₂* + Cl*; face: (001)-2×1; cover of the other sites: none; site: whichever two nearby dimer atoms give the lowest path)", "what_changes": "the crystal", "about": "These values are gathered from the members' own records, and the series may have further members that aren't given here. A pair of members is compared in the methods that have both. The methods disagree on it if two put it in opposite orders, each by more than any stated margin, and it's otherwise too close to tell if one is within that margin. Signs are counted likewise. A percentage is null where the mean size is within the margin. Agreement between methods doesn't show that they're right.", "quantities": [{"quantity": "the reaction energy, in eV", "methods_and_checks": ["Plane-wave PAW DFT on slabs in the DFT code, with no zero-point terms. A learned potential proposed the structures, r²SCAN+rVV10 converged them, and any other method is a single point on those. This sort of step missed our check against measurements. Against 3 measured activation energies of hydrides' and HCl's sticking on Si(001) and Ge(001), with zero-point terms added and the lowest of our mechanisms for each, r²SCAN+rVV10 was off by 0.33 eV on average (98% of their mean size), and too low in each. On the same structures the error was 0.26 eV (77%) in HSE06-D3(BJ), 0.21 eV (62%) in rev-vdW-DF2, 0.19 eV (57%) in RPBE. An apparent activation energy of sticking is only a rough measure of the saddle's energy from the gas. RPBE has no dispersion term, so can put a state that dispersion binds, as it does a large adsorbed molecule, far too high. The methods' agreement is therefore also counted without it."], "members": [{"member": "Ge, at whichever two nearby dimer atoms give the lowest path (bare Ge and bare Ge)", "r²SCAN+rVV10": -2.51, "HSE06-D3(BJ)": -2.7, "rev-vdW-DF2": -2.15, "RPBE": -1.3}, {"member": "Si, at whichever two nearby dimer atoms give the lowest path (bare Si and bare Si)", "note": "Its own record lists a doubt.", "r²SCAN+rVV10": -3.28, "HSE06-D3(BJ)": -3.49, "rev-vdW-DF2": -3.03, "RPBE": -2.11}], "agreement": {"margin": 0.03, "all methods but RPBE": {"on_each_member's_sign": {"agree": 2, "disagree": 0}, "on_each_pair's_order": {"agree": 1, "disagree": 0}}, "all methods": {"on_each_member's_sign": {"agree": 2, "disagree": 0}, "on_each_pair's_order": {"agree": 1, "disagree": 0}}, "HSE06-D3(BJ) against r²SCAN+rVV10": {"on_each_member's_sign": {"agree": 2, "disagree": 0}, "on_each_pair's_order": {"agree": 1, "disagree": 0}, "mean_difference": -0.2, "mean_absolute_difference_as_percent_of_the_mean_size": 6.9, "mean_absolute_difference_in_changes_between_members_as_percent_of_their_mean_size": 2.6}, "rev-vdW-DF2 against r²SCAN+rVV10": {"on_each_member's_sign": {"agree": 2, "disagree": 0}, "on_each_pair's_order": {"agree": 1, "disagree": 0}, "mean_difference": 0.305, "mean_absolute_difference_as_percent_of_the_mean_size": 10.5, "mean_absolute_difference_in_changes_between_members_as_percent_of_their_mean_size": 14.3}, "RPBE against r²SCAN+rVV10": {"on_each_member's_sign": {"agree": 2, "disagree": 0}, "on_each_pair's_order": {"agree": 1, "disagree": 0}, "mean_difference": 1.19, "mean_absolute_difference_as_percent_of_the_mean_size": 41.1, "mean_absolute_difference_in_changes_between_members_as_percent_of_their_mean_size": 5.2}}}]}